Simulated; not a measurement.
{"formula": "ScCo2Ga3", "space_group": "Cmcm", "property": "altermagnetism and spin splitting", "method": {"name": "r²SCAN", "program": "dft", "known_error": "Its classing of a given order agreed with a second analysis for all 137 antiferromagnets in our tests, so it is as sure as the calculated order and structure."}, "notes": ["The remaining notes are on the crystal's structure and ground state.", "r²SCAN puts the magnetic metals Cr, Fe and Co too low in energy beside many of their compounds, so one that has been made can seem unstable, most of all where that element is among its competing phases."], "caution": "The crystal's structure or ground state is in some doubt; see the notes after the results.", "structure": {"cell": {"a": 8.69, "b": 7.69, "c": 5.248}, "sites": [["Sc", "4c", 0, 0.1212, 0.25], ["Co", "8e", 0.2707, 0, 0], ["Ga", "4c", 0, 0.4971, 0.25], ["Ga", "8g", 0.1712, 0.773, 0.25]], "relaxed_in": "r²SCAN", "starting_structure": "a calculated one from the Alexandria database"}, "values": {"is_altermagnet": false, "largest_spin_moment_within_a_sphere_μB": 0.67}, "ground_state": {"method": "r²SCAN", "program": "dft", "energy_above_hull_meV_per_atom": 75, "magnetic_order": "antiferromagnetic"}, "notes_on_the_results": {"notes": ["In the calculated order, spins are opposed in all of the Co–Co pairs at 2.62 Å. The real crystal's pattern can be another.", "It isn't an altermagnet, since an inversion takes one spin's atoms to the other's, which makes the two spins' bands the same at every k-point. None of the orders that were searched is one.", "The remaining notes are on the crystal's structure and ground state.", "DFT often gives a metal weak moments that the real one lacks, so this one's may not be real."]}}